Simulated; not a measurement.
{"formula": "Y2Mn4Co3C3", "space_group": "C2/c", "property": "plasma frequency and Fermi velocity", "method": {"name": "r²SCAN", "program": "The DFT code and BoltzTraP2 26.3.1", "known_error": "In our tests on 28 metals, its plasma frequencies missed the measured ones by 13% in the median and were mostly too high, most of all in the magnets Fe and FeSn, at 1.7 and 2.6 times the measured."}, "notes": ["BoltzTraP2 interpolated the bands from 524 irreducible k-points. The sums over the Fermi surface are at 300 K, without spin–orbit coupling. The plasma frequency is Drude's, unscreened. All electrons are taken to have one mean free path λ, which isn't calculated. Correlations that make electrons heavier are left out.", "These are the figures of the magnetic order that is given, and can change much with that order.", "The remaining notes are on the crystal's structure and ground state.", "r²SCAN puts the magnetic metals Cr, Fe and Co too low in energy beside many of their compounds, so one that has been made can seem unstable, most of all where that element is among its competing phases.", "r²SCAN can give a metal moments that are too large, or that the real one lacks, and can choose the wrong order."], "values": {"plasma_frequency_eV": 1.26, "rms_fermi_velocity_1e5_m_per_s": 1.41, "resistivity_times_mean_free_path_1e-16_ohm_m2": 50.8, "lowest_plasma_frequency_eV": 0.88, "highest_plasma_frequency_eV": 1.54, "resistivity_times_mean_free_path_along_best_axis_1e-16_ohm_m2": 38.3, "resistivity_times_mean_free_path_along_worst_axis_1e-16_ohm_m2": 77.0}, "structure": {"cell": {"a": 8.951, "b": 5.184, "c": 13.199, "beta": 102.51}, "sites": [["Y", "8f", 0.0412, 0.0809, 0.876], ["Mn", "8f", 0.1084, 0.4051, 0.0777], ["Mn", "8f", 0.2309, 0.4224, 0.4223], ["Co", "4e", 0, 0.4217, 0.25], ["Co", "8f", 0.2525, 0.3346, 0.7486], ["C", "4c", 0.25, 0.25, 0], ["C", "8f", 0.0916, 0.274, 0.5001]], "relaxed_in": "r²SCAN", "starting_structure": "a calculated one from the Open Quantum Materials Database"}, "ground_state": {"method": "r²SCAN", "program": "dft", "energy_above_hull_meV_per_atom": 190, "magnetic_order": "antiferromagnetic"}, "notes_on_the_results": {"notes": ["The plasma frequency is 1.54 eV along b, 1.26 at 11° from a and 0.88 at 11° from the normal to the ab plane, with a root mean square of 1.26. On their own k-mesh, these sums have 0.38 states per eV and atom at the Fermi level.", "The resistivity times λ is 38.3 × 10⁻¹⁶ Ω m² along b, 50.2 at 11° from a and 77.0 at 11° from the normal to the ab plane, with a harmonic mean of 50.8."]}, "run_times": {"this_property": ["r²SCAN single point with band energies, 6 runs (24 atoms, 297 k-points, spin-polarised): from 2.1 min to 6.2 min (both of those: bands at 320 k-points) on 16 vCPUs, summing to 21 min.", "BoltzTraP2, band interpolation and Boltzmann transport, 3 runs (24 atoms, 20 bands): from 5 s (70 irreducible k-points) to 10 s (524 irreducible k-points) on 4 vCPUs (AMD EPYC), summing to 20 s.", "Together these used 5.7 vCPU-hours."]}}